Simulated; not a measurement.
{"formula": "FePt", "space_group": "P4/mmm", "property": "the elastic constants, and the bulk, shear and Young's moduli, in a hybrid", "method": {"name": "small strains in a hybrid, starting from the crystal as relaxed in PBE0", "program": "dft", "run_in": "PBE0", "in_general": "The crystal is strained slightly along each independent direction, in the hybrid that relaxed it and its own magnetic order. Each cell's atoms are relaxed on a coarse k-mesh, and r²SCAN's change of stress on a fine one corrects for that, except in a magnetic or correlated insulator, or where a strain nearly closes r²SCAN's gap. The moduli are Hill's means at 0 K. The DFT code relaxes the crystal and each strained cell's atoms, and gives the stresses. Our own scripts combine them and fit the constants."}, "caution": "Some of these results are doubtful; see the notes after them.", "structure": {"cell": {"a": 2.76, "c": 3.749}, "sites": [["Fe", "1a", 0, 0, 0], ["Pt", "1d", 0.5, 0.5, 0.5]], "relaxed_in": "PBE0", "starting_structure": "a measured one from the Crystallography Open Database"}, "values": {"bulk_modulus_in_GPa": null, "shear_modulus_in_GPa": null, "Young's_modulus_in_GPa": null}, "notes_on_the_results": {"notes": ["There are no reliable elastic constants in PBE0. A strained cell lies 1.3 meV per atom lower than it would if its stress were linear in the strain, so the stresses give no reliable elastic constants. That can happen where a strain lets an open shell's orbitals or spins settle into another state, or where the crystal is near an instability.", "A linear fit to the stresses all the same gives, in GPa, C₁₁ = 360, C₁₂ = 37.0, C₁₃ = 113, C₃₃ = 270, C₄₄ = 90.4, C₆₆ = 46.6 (atoms relaxed under strains of about 2%, x along a and y in the plane of a and b). Hill's mean of those gives a bulk modulus of 168 GPa and a shear modulus of 87.2 GPa. These numbers may be far off, and don't count as results."]}, "run_times": {"this_calculation": ["r²SCAN relaxation in a fixed cell for the elastic constants, 5 runs (4 atoms, 7,290 k-points, spin-polarised, 1 step): 21 to 55 s each on 16 vCPUs, summing to 3.6 min.", "PBE0 relaxation in a fixed cell for the elastic constants, 5 runs (4 atoms, 432 k-points, spin-polarised, 1 step): 87 s to 7.7 min each on 16 vCPUs, summing to 18 min.", "r²SCAN single point for the elastic constants, 9 runs (4 atoms, spin-polarised): from 8 s (432 k-points) to 21 s (845 k-points) on 4 vCPUs (AMD EPYC), summing to 2.3 min.", "r²SCAN single point for the elastic constants, 5 runs (4 atoms, 7,290 k-points, spin-polarised): 18 to 34 s each on 16 vCPUs (AMD EPYC), summing to 2.1 min.", "PBE0 single point for the elastic constants, 4 runs (4 atoms, 845 k-points, spin-polarised): 2.6 to 12 min each on 16 vCPUs, summing to 25 min.", "Together these used 13 vCPU-hours."]}}